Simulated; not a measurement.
{"formula": "AgRhSnS4", "space_group": "Imma", "property": "electric field gradients and quadrupole couplings", "method": {"name": "r²SCAN", "program": "dft", "known_error": "In our tests on 74 crystals, 83 quadrupole couplings of various elements lay typically 10% from the measured ones, and within 25% four times in five, though small ones can be far off."}, "notes": ["The gradients are for atoms at rest. Vzz is the tensor's principal value of largest size. A coupling is the size of eQVzz/h, for the isotope's tabulated quadrupole moment Q (Stone, IAEA, INDC(NDS)-0833, 2021). A site's number counts its element's sites in the structure's order.", "Spin–orbit coupling is left out, which can move the gradients at and beside Sn. In our tests it moved some heavy elements' by next to nothing, and Bi's in Bi₂Se₃ by over half.", "The remaining notes are on the crystal's structure and ground state.", "r²SCAN puts Cu's and Ag's filled d levels too high, so such a compound's gap is typically 0.6 to 1.1 eV too narrow, and can close."], "values": {"sites": {"Ag": {"Vzz_1e21_V_per_m2": 4.02, "asymmetry": 0.64}, "Rh": {"Vzz_1e21_V_per_m2": 1.54, "asymmetry": 0.52}, "Sn": {"Vzz_1e21_V_per_m2": -7.32, "asymmetry": 0.37}, "S1": {"Vzz_1e21_V_per_m2": -3.63, "asymmetry": 0.49, "Vzz_axis": "at 68° to its shortest bond (to Rh)", "isotope": "33S", "quadrupole_coupling_size_MHz": 6.09, "highest_NQR_line_MHz": 3.17}, "S2": {"Vzz_1e21_V_per_m2": -4.13, "asymmetry": 0.73, "Vzz_axis": "at 74° to its shortest bond (to Rh)", "isotope": "33S", "quadrupole_coupling_size_MHz": 6.93, "highest_NQR_line_MHz": 3.76}}}, "structure": {"cell": {"a": 7.308, "b": 7.472, "c": 10.41}, "sites": [["Ag", "4e", 0, 0.25, 0.6405], ["Rh", "4c", 0.25, 0.25, 0.25], ["Sn", "4a", 0, 0, 0], ["S", "8h", 0, 0.041, 0.2434], ["S", "8i", 0.242, 0.25, 0.0204]], "relaxed_in": "r²SCAN", "starting_structure": "a guess, made by putting other elements into another crystal's structure, and relaxing or resizing it with learned potentials"}, "ground_state": {"method": "r²SCAN", "program": "dft", "energy_above_hull_meV_per_atom": 0, "magnetic_order": "none"}, "notes_on_the_results": {"notes": ["By Löwdin's projections, S1's p orbital along the axis of Vzz holds 1.59 electrons, and the two across it 1.49 each on average; S2's p orbital along the axis of Vzz holds 1.63 electrons, and the two across it 1.50 each on average. These counts move charge from anions to cations, so they compare only between sites with like neighbours, and to about 0.03 electron. In our tests an imbalance of under 0.2 electron followed the gradient poorly."]}, "run_times": {"this_property": ["r²SCAN single point with electric field gradients (14 atoms, 5×5×5 k-mesh): 15 s on 4 vCPUs (AMD EPYC).", "r²SCAN single point (14 atoms, 5×5×5 k-mesh): 21 s on 4 vCPUs (AMD EPYC).", "Together these used 2.4 vCPU-minutes."]}}